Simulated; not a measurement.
{"formula": "Mn4GaAl", "space_group": "P-1", "property": "pair of antisites", "of": {"defect": "Al and Ga on each other's sites", "charge": 0}, "method": {"name": "r²SCAN supercell, relaxed in a fixed cell", "program": "dft", "known_error": "It wasn't checked against measurement; in our tests larger cells changed it by up to 0.52 eV, and may change it by more where the two atoms aren't neighbours or leave their sites."}, "notes": ["Two nearby atoms of unlike elements, from among Al, Ga and Mn, were exchanged in an antiferromagnetic supercell of 60 atoms that repeats every 9.5 Å, and all atoms were relaxed in the fixed cell.", "An element's sites are numbered in the order in which the structure lists them.", "The remaining notes are on the crystal's structure and ground state.", "r²SCAN can give a metal moments that are too large, or that the real one lacks, and can choose the wrong order.", "r²SCAN's large moments on Mn made several metals' volumes over 5% too large in our tests."], "values": {"energy_to_exchange_two_nearby_atoms_eV": 0.01}, "structure": {"cell": {"a": 4.478, "b": 4.829, "c": 4.834, "alpha": 95.97, "beta": 105.21, "gamma": 117.47}, "sites": [["Mn", "2i", 0.1708, 0.8394, 0.5019], ["Mn", "2i", 0.3268, 0.6617, 0.9913], ["Ga", "1a", 0, 0, 0], ["Al", "1h", 0.5, 0.5, 0.5]], "relaxed_in": "r²SCAN", "starting_structure": "a calculated one from the Alexandria database"}, "ground_state": {"method": "r²SCAN", "program": "dft", "energy_above_hull_meV_per_atom": 33, "magnetic_order": "antiferromagnetic"}, "notes_on_the_results": {"notes": ["The cheapest pair is Al–Ga (2.76 Å), whose exchange takes 0.01 eV.", "The mean distance to the atoms that were nearest to each site goes from 2.74 to 2.74 Å with Ga on Al's site (10 Mn, 1 Al and 1 Ga, which end at 2.64 to 2.85 Å) and from 2.74 to 2.74 Å with Al on Ga's site (10 Mn, 1 Ga and 1 Al, which end at 2.66 to 2.83 Å).", "It has a net moment of 0.42 μB.", "A learned potential (PET-OMat) finds the crystal itself ready to distort, which may be its own error, so DFT started from the undistorted crystal. Other minima weren't looked for, and one may be lower. Also relaxed: Al–Mn1 (2.66 Å), 0.68 eV higher; Al–Mn1 (2.67 Å), 0.68 eV higher; Al–Mn1 (2.83 Å), 0.71 eV higher; Ga–Mn1 (2.65 Å), 0.72 eV higher; Al–Mn2 (2.69 Å), 0.72 eV higher; Al–Mn2 (2.83 Å), 0.75 eV higher; Ga–Mn2 (2.67 Å), 0.81 eV higher; Ga–Mn1 (2.85 Å), 0.82 eV higher; Ga–Mn2 (2.65 Å), 0.83 eV higher; Ga–Mn2 (2.85 Å), 0.91 eV higher. That comparison is only on the relaxation's coarser k-points.", "The remaining notes are on the crystal's structure and ground state.", "The crystal's relaxation began in space group Cmmm with 6 atoms in the primitive cell, and didn't keep that symmetry."]}, "run_times": {"this_property": ["The learned potential PET-OMat, relaxations of a supercell with an antisite pair (60 atoms, 11 defect positions): 42 s on 16 vCPUs (AMD EPYC).", "r²SCAN relaxation in a fixed cell, 14 runs (60 atoms, 3×3×3 k-mesh, spin-polarised): from 2.4 min (4 steps) to 4.5 min (3 steps) on 16 vCPUs (AMD EPYC), summing to 42 min.", "r²SCAN single point, 13 runs (spin-polarised): from 10 s (12 atoms, 135 k-points) to 7.2 min (60 atoms, 180 k-points) on 16 vCPUs, summing to 27 min.", "Together these used 19 vCPU-hours.", "Its runs, timed or not, include those on the perfect crystal."]}}